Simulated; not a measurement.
{"material": "GaN with Sc on 50% of the cation sites, with the dopants filling whole columns along c, stress-free", "series": ["GaN with 24 Sc on cation sites, in a cell of 48 formula units, stress-free: the dopants' arrangement changes", "GaN with n Sc on cation sites, in a cell of 48 formula units, with the dopants filling whole columns along c, stress-free: the number n changes"], "method": "Plane-wave PAW DFT in our DFT code, with static nuclei, in a neutral periodic cell of 48 formula units, Ga24Sc24N48. Structures were searched with the learned potential PET-MAD, which also proposed the steps, and relaxed on r²SCAN+rVV10's forces at the k-point (¼, ¼, ¼). Values in r²SCAN, PBEsol and LDA are each relaxed again in that functional, on its own lattice, and HSE06's are single points on the r²SCAN+rVV10 structures. Energies, gaps and charges are taken on four k-points that include Γ, after a search for lower electronic states, which also tries spin in the main method, and in the others if the gap is narrow. A gap is between the last filled and the first empty level there, a defect's included. The smooth cutoff is centred at 570 eV, or 510 eV in HSE06. The cell's size and c/a are free, and it keeps its hexagonal shape. Coordinations are Hoppe's effective ones, with their weighted bond lengths. The dopants' and vacancies' sites aren't searched again in the reversed state, so it can differ in energy. Uniform reversal is a climbing elastic band on which the columns of atoms along c are held in step. The atoms are otherwise free. A barrier is its top over the starting state. That top wasn't tested for a second unstable direction, so a lower way may lie beside it. The polarisation is half the charge that a reversal moves along c, by Berry phases. Those phases, and the images' and the reversed state's energies, are at (¼, ¼, ¼). The steepest slope is the field along c at which the band's own path would run downhill throughout. Nothing is relaxed in a field, so it only estimates the intrinsic coercive field. Real films switch by nuclei and moving walls, at lower fields. The free path holds no atoms, and its barrier depends on the cell's size. It was searched with PET-MAD, on which its way between the saddles rests. The other methods have only the saddle that is highest in the main one.", "known_errors": ["The checks against measurements give mean differences, for r²SCAN+rVV10 unless another method is named. Our marks were set beforehand. A value's is in brackets, and changes between compositions or stresses have to be within 50% of their size, with 80% going the right way.", "The polarisation, against the remanent one of AlScN, AlBN, AlYN, AlGdN, GaScN and ZnMgO films: 7% off on 15 values (mark 10%); the changes are 37% off; 6 of 6 go the right way. This met our marks.", "The steepest slope of a uniform reversal's energy against its polarisation, in stress-free cells, against alloy films' coercive fields: 4.0 times as large on 9 values (mark 50%). This missed our marks. In clamped AlScN it's 6 times. Films switch by nuclei and moving walls.", "That slope's relative changes, against those of coercive fields: the changes are 39% off; 12 of 14 go the right way. This met our marks.", "Barriers have no measured values. Other dopants weren't checked, nor the effects of vacancies.", "VASP's r²SCAN+rVV10 differs by 1% on 6 barriers (of 228 meV per formula unit on average).", "In undoped crystals, on 24 barriers (of 409 meV per formula unit on average), the differences from the RPA are 3% for r²SCAN+rVV10, 4% for r²SCAN, 8% for PBEsol, 4% for LDA and 2% for HSE06.", "The free path is searched twice, the second time harder, and the lower sound one is kept. ", "Our DFT code warns that the Berry phases' mesh is coarse, but 2×2×4 k-points changed 7 polarisations by 0.2% at most.", "Another quasi-random arrangement of the dopants changed 12 uniform barriers by 4% on average, and 19 meV per formula unit at most."], "starting_state": {"r²SCAN+rVV10": {"a_A": 3.377, "c_A": 5.13, "c_over_a": 1.519, "mean_u": 0.3967, "least_and_most_buckling_of_a_column_A": [0.43, 0.63], "volume_per_cation_site_A3": 25.33, "by_element": {"Ga": {"coordination": 4.0, "bond_A": 1.961, "bader_charge_e": 1.64}, "Sc": {"coordination": 4.0, "bond_A": 2.089, "bader_charge_e": 1.89}, "N": {"coordination": 3.9, "bond_A": 2.016, "bader_charge_e": -1.76}}}, "gap_eV": {"r²SCAN+rVV10": 3.18, "HSE06": 3.98}}, "uniform_reversal": {"by the layered hexagonal structure": {"motion": "Each buckled layer flattens, and buckles the other way.", "barrier_meV_per_formula_unit": {"r²SCAN+rVV10": 84.6, "r²SCAN": 97.2, "PBEsol": 69.1, "LDA": 62.3, "HSE06": 93.9}, "polarisation_uC_per_cm2": {"r²SCAN+rVV10": 103.1, "r²SCAN": 104.3, "PBEsol": 103.4, "LDA": 103.5}, "steepest_slope_as_a_field_there_and_back_MV_per_cm": {"r²SCAN+rVV10": [10.7, 10.7], "r²SCAN": [11.9, 12.0], "PBEsol": [9.3, 9.3], "LDA": [8.6, 8.6]}, "reversed_state's_energy_meV_per_formula_unit": {"r²SCAN+rVV10": -0.1, "r²SCAN": -0.1, "PBEsol": -0.1, "LDA": -0.1}, "r²SCAN+rVV10": {"anions'_mean_travel_against_the_cations_A": 1.059, "effective_charge_of_an_anion_over_that_travel_e": -3.08, "images": {"charge_switched_uC_per_cm2": [0.0, 6.5, 15.0, 25.7, 41.9, 66.2, 102.8, 140.1, 164.4, 180.5, 191.3, 199.7, 206.3], "energy_meV_per_formula_unit": [0.0, 5.0, 18.3, 36.2, 57.6, 76.2, 83.8, 76.1, 57.7, 36.4, 18.5, 5.1, -0.1], "largest_force_left_eV_per_A": 0.05}}, "top": {"r²SCAN+rVV10": {"a_A": 3.519, "c_A": 4.508, "c_over_a": 1.281, "mean_u": 0.4997, "least_and_most_buckling_of_a_column_A": [0.0, 0.0], "volume_per_cation_site_A3": 24.17, "by_element": {"Ga": {"coordination": 4.3, "bond_A": 2.023, "bader_charge_e": 1.65}, "Sc": {"coordination": 4.8, "bond_A": 2.138, "bader_charge_e": 1.9}, "N": {"coordination": 4.5, "bond_A": 2.078, "bader_charge_e": -1.78}}}, "gap_eV": {"r²SCAN+rVV10": 1.75, "HSE06": 2.54}}}}, "lowest_free_path_found": {"search": "PET-MAD relaxed 10 paths, towards 1 reversed state. The one that was kept, by its r²SCAN+rVV10 top, began as the route by the layered hexagonal structure, taken as a moving front. It has 5 high summits in PET-MAD, of which r²SCAN+rVV10 refined 1.", "barrier_meV_per_formula_unit": {"r²SCAN+rVV10": 63.6, "r²SCAN": 67.8, "PBEsol": 57.3, "LDA": 52.0, "HSE06": 69.0}, "r²SCAN+rVV10": {"barrier_eV_per_cell": 3.05, "barrier_over_the_lowest_uniform_one": 0.75, "columns_at_the_top": {"under a fifth of the way": 8, "on their way": 14, "over four fifths of the way": 2}}, "top": {"r²SCAN+rVV10": {"a_A": 3.468, "c_A": 4.755, "c_over_a": 1.371, "mean_u": 0.4672, "least_and_most_buckling_of_a_column_A": [-0.38, 0.43], "volume_per_cation_site_A3": 24.77, "by_element": {"Ga": {"coordination": 3.9, "bond_A": 1.967, "bader_charge_e": 1.65}, "Sc": {"coordination": 4.2, "bond_A": 2.121, "bader_charge_e": 1.9}, "N": {"coordination": 3.9, "bond_A": 2.032, "bader_charge_e": -1.77}}}, "gap_eV": {"r²SCAN+rVV10": 1.93, "HSE06": 2.73}}}, "changes": {"from": "GaN with Sc on 50% of the cation sites, stress-free", "the barrier to uniform reversal by the layered hexagonal structure, in meV per formula unit": {"r²SCAN+rVV10": 5.8, "r²SCAN": 6.6, "PBEsol": 4.8, "LDA": 4.7, "HSE06": 6.0, "methods_agree_on_the_sign": "yes"}, "the barrier on the lowest free path found, in meV per formula unit": {"r²SCAN+rVV10": 9.9, "PBEsol": 8.6, "HSE06": 12.2, "methods_agree_on_the_sign": "yes among these, but there is no value in r²SCAN and LDA", "note": "The other case's record lists a doubt on this."}, "the polarisation that reverses by the layered hexagonal structure, in μC/cm²": {"r²SCAN+rVV10": 2.2, "r²SCAN": 1.3, "PBEsol": 2.1, "LDA": 3.9, "methods_agree_on_the_sign": "yes"}}, "r²SCAN+rVV10_structure_at_the_top_by_the_layered_hexagonal_structure": {"cell_A": [[10.557, 0.0, 0.0], [0.0, 12.19, 0.0], [0.0, 0.0, 9.015]], "fractional_positions": {"Ga": "0.9994 0.0076 0.9742; 0.1575 0.2477 0.9742; 0.9937 0.1621 0.2242; 0.9994 0.0076 0.4742; 0.1575 0.2477 0.4742; 0.9937 0.1621 0.7242; 0.9961 0.4980 0.9742; 0.9993 0.6695 0.2242; 0.1589 0.9193 0.2242; 0.9961 0.4980 0.4742; 0.9993 0.6695 0.7242; 0.1589 0.9193 0.7242; 0.5023 0.7501 0.9743; 0.5013 0.9180 0.2243; 0.5023 0.7501 0.4743; 0.5013 0.9180 0.7243; 0.8372 0.2484 0.9743; 0.6735 0.1613 0.2243; 0.8372 0.2484 0.4743; 0.6735 0.1613 0.7243; 0.6705 0.5010 0.9744; 0.8402 0.9198 0.2243; 0.6705 0.5010 0.4744; 0.8402 0.9198 0.7243", "Sc": "0.1570 0.4152 0.2242; 0.1570 0.4152 0.7242; 0.1593 0.7539 0.9742; 0.1593 0.7539 0.4742; 0.3295 0.9938 0.9743; 0.5081 0.2450 0.9743; 0.3244 0.1664 0.2242; 0.5074 0.4153 0.2243; 0.3295 0.9938 0.4743; 0.5081 0.2450 0.4743; 0.3244 0.1664 0.7242; 0.5074 0.4153 0.7243; 0.3330 0.4995 0.9743; 0.3353 0.6740 0.2242; 0.3330 0.4995 0.4743; 0.3353 0.6740 0.7242; 0.6733 0.9977 0.9742; 0.8347 0.4132 0.2242; 0.6733 0.9977 0.4742; 0.8347 0.4132 0.7242; 0.8400 0.7528 0.9743; 0.6674 0.6700 0.2243; 0.8400 0.7528 0.4743; 0.6674 0.6700 0.7243", "N": "0.9994 0.0019 0.2241; 0.1494 0.2443 0.2240; 0.9975 0.1679 0.4741; 0.1568 0.4120 0.4741; 0.9994 0.0019 0.7241; 0.1494 0.2443 0.7240; 0.9975 0.1679 0.9741; 0.1568 0.4120 0.9741; 0.9961 0.5115 0.2240; 0.1585 0.7567 0.2240; 0.9997 0.6558 0.4741; 0.1529 0.9237 0.4740; 0.9961 0.5115 0.7240; 0.1585 0.7567 0.7240; 0.9997 0.6558 0.9741; 0.1529 0.9237 0.9740; 0.3303 0.9931 0.2241; 0.5087 0.2411 0.2242; 0.3242 0.1692 0.4741; 0.5099 0.4178 0.4741; 0.3303 0.9931 0.7241; 0.5087 0.2411 0.7242; 0.3242 0.1692 0.9741; 0.5099 0.4178 0.9741; 0.3330 0.4995 0.2241; 0.5025 0.7606 0.2241; 0.3374 0.6724 0.4741; 0.5022 0.9087 0.4741; 0.3330 0.4995 0.7241; 0.5025 0.7606 0.7241; 0.3374 0.6724 0.9741; 0.5022 0.9087 0.9741; 0.6696 0.9972 0.2241; 0.8335 0.2394 0.2241; 0.6811 0.1674 0.4741; 0.8339 0.4142 0.4741; 0.6696 0.9972 0.7241; 0.8335 0.2394 0.7241; 0.6811 0.1674 0.9741; 0.8339 0.4142 0.9741; 0.6713 0.5017 0.2241; 0.8409 0.7575 0.2242; 0.6649 0.6649 0.4742; 0.8467 0.9228 0.4742; 0.6713 0.5017 0.7241; 0.8409 0.7575 0.7242; 0.6649 0.6649 0.9742; 0.8467 0.9228 0.9742"}}, "run_times": ["one route's r²SCAN+rVV10 relaxations and elastic bands in our DFT code, with starts and steps from PET-MAD (96 atoms): 1,118 s on 8 vCPUs (Intel Xeon).", "a search for paths with PET-MAD, and its r²SCAN+rVV10 saddles in our DFT code, 2 runs (96 atoms): 3,372 to 12,602 s each on 8 vCPUs (Intel Xeon).", "r²SCAN+rVV10 single points in our DFT code, with a search for lower electronic states and Bader charges (96 atoms): 1,948 s on 8 vCPUs (Intel Xeon).", "the phases, bands and saddle relaxed again in r²SCAN, in our DFT code, with steps from PET-MAD (96 atoms): 1,033 s on 8 vCPUs (Intel Xeon).", "r²SCAN single points in our DFT code, with a search for lower electronic states (96 atoms): 1,187 s on 8 vCPUs (Intel Xeon).", "the phases, bands and saddle relaxed again in PBEsol, in our DFT code, with steps from PET-MAD (96 atoms): 413 s on 8 vCPUs (AMD EPYC).", "PBEsol single points in our DFT code, with a search for lower electronic states (96 atoms): 313 s on 8 vCPUs (Intel Xeon).", "the phases, bands and saddle relaxed again in LDA, in our DFT code, with steps from PET-MAD (96 atoms): 471 s on 8 vCPUs (Intel Xeon).", "LDA single points in our DFT code, with a search for lower electronic states (96 atoms): 115 s on 8 vCPUs (Intel Xeon).", "HSE06 single points in our DFT code, with a search for lower electronic states (96 atoms): 1,494 s on 16 vCPUs (Intel Xeon).", "r²SCAN+rVV10 single points in our DFT code, with a search for lower electronic states and Berry phases (96 atoms): 605 s on 8 vCPUs (AMD EPYC).", "r²SCAN single points in our DFT code, with a search for lower electronic states and Berry phases (96 atoms): 890 s on 8 vCPUs (Intel Xeon).", "PBEsol single points in our DFT code, with a search for lower electronic states and Berry phases (96 atoms): 439 s on 8 vCPUs (Intel Xeon).", "LDA single points in our DFT code, with a search for lower electronic states and Berry phases (96 atoms): 179 s on 8 vCPUs (AMD EPYC)."]}